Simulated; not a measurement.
{"formula": "K2RuCl6", "space_group": "C2/m", "property": "magnetic ordering temperature, exchange couplings and magnons", "method": {"name": "r²SCAN+rVV10 fit to collinear orders' energies, with a classical Monte Carlo", "program": "The DFT code and UppASD 6.0.2", "known_error": "On insulators in our tests, it came within a quarter of the measured ordering temperature for 8 of 17, and was mostly too high."}, "notes": ["These values belong to the calculated collinear order, which may well not be the real one, and another order would have others.", "The couplings are from the energies of collinear orders, with the relaxed crystal held. 17 runs were made, in cells of up to 72 atoms. The k-meshes have 12 to 24 points.", "The model leaves out anisotropy, which can hold a collinear order against a small gain.", "The Curie–Weiss temperature is much rougher than an ordering temperature, and can have the wrong sign where couplings compete.", "A coupling's neighbours are the number of such pairs that an atom of its first site has, on average.", "With the same couplings, quantum spins S would have mean-field and Curie–Weiss temperatures (S + 1)/S times as large as these classical ones.", "The remaining notes are on the crystal's structure and ground state.", "Without a U, the gap in r²SCAN+rVV10 of a compound with moments on an open d shell can be several times too narrow.", "r²SCAN+rVV10 can choose the wrong magnetic order, or give one to a crystal that really has none."], "caution": "Some of these results are doubtful; see the notes after them.", "values": {"neel_temperature_K": null, "mean_field_temperature_K": null, "curie_weiss_temperature_K": -60, "model_keeps_the_order": false, "magnon_bandwidth_meV": null, "mean_spins_with_what_they_induce_μB": {"Ru": 2.0}, "chief_couplings": [{"pair": "Ru–Ru", "distance_Å": 6.7, "neighbours": 2, "spins": "opposed", "J_meV": -1.95}, {"pair": "Ru–Ru", "distance_Å": 6.75, "neighbours": 4, "spins": "opposed", "J_meV": -2.49}, {"pair": "Ru–Ru", "distance_Å": 6.75, "neighbours": 2, "spins": "parallel", "J_meV": -1.64}, {"pair": "Ru–Ru", "distance_Å": 9.06, "neighbours": 1, "spins": "parallel", "J_meV": 0.9}, {"pair": "Ru–Ru", "distance_Å": 9.13, "neighbours": 1, "spins": "opposed", "J_meV": 0.85}]}, "structure": {"cell": {"a": 11.552, "b": 6.974, "c": 11.492, "beta": 104.25}, "sites": [["K", "4i", 0.1192, 0, 0.3707], ["K", "4i", 0.3785, 0, 0.1277], ["Ru", "4i", 0.2512, 0, 0.7492], ["Cl", "4i", 0.1099, 0, 0.8598], ["Cl", "4i", 0.3929, 0, 0.6398], ["Cl", "8j", 0.1411, 0.2623, 0.1239], ["Cl", "8j", 0.1429, 0.2375, 0.623]], "relaxed_in": "r²SCAN+rVV10", "starting_structure": "a calculated one from the Materials Project"}, "ground_state": {"method": "r²SCAN+rVV10", "program": "dft", "energy_above_hull_meV_per_atom": 0, "magnetic_order": "antiferromagnetic"}, "notes_on_the_results": {"notes": ["They are fitted to E = −Σ J e·e over pairs of unit vectors, so a positive J favours parallel spins. There are 8 couplings, out to 9.1 Å, which take in those of longer bonds. Of the couplings, 3 are too small to tell from none, and taken as none. The fit misses the energies by 0.38 meV per spin, where those energies span 18 meV per spin. With only 7 of the couplings it misses by 0.64, so the others may be standing in for something else, and the results are rough. One of the orders lies 4.5 meV per spin below the calculated order.", "All of one atom's couplings add up to: Ru +10.6 meV. In such a sum each counts as positive where it favours this order. In the model, parallel spins lie 13 meV per spin above this order, with the structure held.", "Cooled in UppASD, the model ends in another collinear order, 4.1 meV per spin below this order. That gain is 43.6% of the cooled state's energy. In that state the Ru–Ru pairs at 6.75 Å that are parallel in this order have a mean cosine of −1.00, and the Ru–Ru pairs at 9.13 Å that are opposed in this order have a mean cosine of +1.00.", "In a classical Monte Carlo (UppASD) the cooled state orders at 56 K, against 73 K in mean field. Since that state isn't the collinear order that was calculated, neither of its temperatures is given as a value.", "The remaining notes are on the crystal's structure and ground state.", "The crystal's relaxation began in space group Fm-3m with 9 atoms in the primitive cell, and didn't keep that symmetry.", "The ground state leaves out spin–orbit coupling, which is strong on Ru, and can change or remove the moments, and with them the order and any gap."]}, "run_times": {"this_property": ["r²SCAN+rVV10 single point, 17 runs (spin-polarised): from 31 s (36 atoms, 24 k-points) to 1.7 min (72 atoms, 12 k-points) on 16 vCPUs (AMD EPYC), summing to 17 min.", "UppASD, classical Heisenberg Monte Carlo temperature scan with the model's ground state (4 spins and 20 couplings per cell, supercells of some thousands of spins): 28 s on 16 vCPUs (AMD EPYC).", "Together these used 4.5 vCPU-hours."]}}